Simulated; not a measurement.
{"formula": "BiGa2AlSe6", "space_group": "C2/c", "property": "lattice thermal conductivity", "of": {"temperature_K": 300}, "method": {"name": "the phonons' Boltzmann equation with three-phonon, four-phonon and isotope scattering, and wave-like tunnelling between branches, on forces from r²SCAN+rVV10", "program": "The DFT code, phono3py 4.13 and FourPhonon 1.3, with our own scripts for the force constants", "known_error": "In our test of r²SCAN+rVV10 near 300 K on 14 crystals of layers or chains, and none of molecules, it was typically a factor of 1.4 from the measured value, and mostly too high."}, "notes": ["Ga and Al are ordered here on sites with like surroundings, over which a real sample may mix them at random. The conductivity is the ordered model's. Scattering by disorder is left out, so the disordered alloy's may be several times lower, above all where it mixes unlike masses.", "The conductivity is a mean over directions, for the perfect lattice as it is at 0 K, whether or not that survives to this temperature.", "The force constants were fitted to the forces in 70 randomly displaced supercells, with Born charges found by perturbation theory with r²SCAN.", "Across weak bonds the value is the least sure: in three layered crystals, other random supercells moved it by 11 to 24%, and the ratio of the best direction to the worst by up to 37%.", "The strongest bonds set the cubic forces' share, which says little of a loosely held atom.", "The carriers' medians are weighted by the heat that each mode carries, and that of the free path needn't be the product of the other two. These medians follow whichever modes still carry the heat, so more scattering can raise them.", "The carriers' speed along a direction is only its part that way, and the figures that name no direction are of the mean.", "Branches are counted from the lowest at each wavevector.", "The phonons' mesh has 350 wavevectors, and a listed mode's share of the heat is that of all its equivalent wavevectors together. The modes nearest Γ also stand for the longer waves that the mesh misses, so their shares, and those of the lowest frequencies, depend on the mesh. The four-phonon rates are sampled at random, so the lifetime and share of a mode that is scattered mostly that way can be far off.", "Tunnelling between branches is in the conductivity, and is left out of the shares of the heat and of the medians.", "An element's sites are numbered in the order in which the structure lists them.", "Wavevectors q are in the reciprocal axes of the conventional cell.", "The vibrations are calculated without spin–orbit coupling, which can shift them with such heavy atoms.", "The remaining notes are on the crystal's structure and ground state.", "Without spin–orbit coupling, the gap in r²SCAN+rVV10 of a compound of Pb, Bi or Po can be far wider than the real one, as it is in PbTe and Bi₂Te₃.", "With spin–orbit coupling a gap in r²SCAN+rVV10 is usually too narrow, so it needn't be nearer the real one than the gap without."], "caution": "The crystal's structure or ground state is in some doubt; see the notes after the results.", "values": {"conductivity_W_per_m_K": 0.95, "conductivity_by_axis_W_per_m_K": {"a": 0.67, "b": 0.92, "c": 1.4}, "principal_conductivities_W_per_m_K": [0.52, 0.92, 1.4], "isotopically_pure_conductivity_W_per_m_K": 0.96, "conductivity_in_100_nm_grains_W_per_m_K": 0.75, "conductivity_by_axis_within_one_100_nm_grain_W_per_m_K": {"a": 0.47, "b": 0.71, "c": 1.2}, "frequency_below_which_heat_is_carried_in_100_nm_grains_cm-1": {"50%": 32, "90%": 83}, "percent_of_heat_by_the_lowest_three_branches_in_100_nm_grains": 50, "lattice_thermal_diffusivity_mm2_per_s": 0.69, "isochoric_heat_capacity_MJ_per_m3_K": 1.37, "heat_carriers": {"median_free_path_nm": 15, "median_speed_km_per_s": 1.2, "median_lifetime_ps": 12, "percent_of_heat_capacity_that_carries_half_the_heat": 1.3}, "heat_carriers_along_the_best_direction": {"median_speed_km_per_s": 0.89, "median_lifetime_ps": 9.2, "percent_of_heat_capacity_that_carries_half_the_heat": 2.2}, "heat_carriers_along_the_worst_direction": {"median_speed_km_per_s": 1.2, "median_lifetime_ps": 38, "percent_of_heat_capacity_that_carries_half_the_heat": 0.11}, "frequency_below_which_heat_is_carried_cm-1": {"50%": 24, "90%": 73}, "percent_of_heat_by_frequency_cm-1": {"0 to 20": 37, "20 to 40": 35, "40 to 60": 14, "60 to 80": 6, "80 to 100": 1, "100 to 120": 2, "over 120": 5}, "percent_of_heat_by_branch": {"1": 20, "2": 20, "3": 19, "4": 6, "5": 7, "6": 6, "7 to 60": 21}, "modes_that_carry_the_most_heat": [{"branch": 2, "at": "q = (1/5, 1/5, 0)", "equivalent_wavevectors": 4, "frequency_cm-1": 11, "speed_km_per_s": 1.5, "lifetime_ps": 80, "percent_of_heat": 2.5}, {"branch": 3, "at": "q = (0, 0, 1/7)", "equivalent_wavevectors": 2, "frequency_cm-1": 23, "speed_km_per_s": 2.9, "lifetime_ps": 29, "percent_of_heat": 2.5}, {"branch": 3, "at": "q = (1/5, 1/5, 0)", "equivalent_wavevectors": 4, "frequency_cm-1": 17, "speed_km_per_s": 2.2, "lifetime_ps": 32, "percent_of_heat": 2.3}, {"branch": 1, "at": "q = (0, 0, 1/7)", "equivalent_wavevectors": 2, "frequency_cm-1": 8, "speed_km_per_s": 1.8, "lifetime_ps": 67, "percent_of_heat": 2.3}, {"branch": 3, "at": "q = (1/5, 0, 0)", "equivalent_wavevectors": 2, "frequency_cm-1": 12, "speed_km_per_s": 2.2, "lifetime_ps": 48, "percent_of_heat": 1.9}, {"branch": 3, "at": "q = (0, 1/5, 0)", "equivalent_wavevectors": 2, "frequency_cm-1": 14, "speed_km_per_s": 2.7, "lifetime_ps": 32, "percent_of_heat": 1.8}, {"branch": 2, "at": "q = (1/5, 1/5, −1/7)", "equivalent_wavevectors": 4, "frequency_cm-1": 14, "speed_km_per_s": 1.7, "lifetime_ps": 35, "percent_of_heat": 1.6}, {"branch": 1, "at": "q = (1/5, 0, −1/7)", "equivalent_wavevectors": 2, "frequency_cm-1": 7, "speed_km_per_s": 1.7, "lifetime_ps": 49, "percent_of_heat": 1.6}], "heat_capacity_weighted_anharmonic_linewidth_percent_of_frequency": 2.0, "cubic_forces_at_classical_thermal_displacements_percent_of_harmonic": 18, "four_phonon_percent_of_heat_carrying_phonons_scattering": 17, "tunnelling_percent_of_conductivity": 9}, "structure": {"cell": {"a": 13.702, "b": 13.031, "c": 6.936, "beta": 113.03}, "sites": [["Bi", "4e", 0, 0.0886, 0.25], ["Ga", "8f", 0.0728, 0.4115, 0.1234], ["Al", "4e", 0, 0.8216, 0.25], ["Se", "8f", 0.1229, 0.4275, 0.5077], ["Se", "8f", 0.1279, 0.2489, 0.0686], ["Se", "8f", 0.128, 0.0672, 0.6964]], "relaxed_in": "r²SCAN+rVV10", "starting_structure": "a calculated one from the Alexandria database"}, "ground_state": {"method": "r²SCAN+rVV10", "program": "dft", "energy_above_hull_meV_per_atom": 65, "magnetic_order": "none"}, "notes_on_the_results": {"notes": ["The direction of the lowest principal value lies 1° from the normal to b and c.", "The conductivity would be 26% higher without four-phonon scattering, and 1% lower in the relaxation-time approximation.", "Our own correction for the longest sound waves, which phono3py's mesh samples poorly, gives 11% of the conductivity.", "The grains' walls are taken to scatter every phonon. The conductivity in grains includes 0.09 W/(m K) of tunnelling, which was calculated again with the walls' scattering added to the modes' widths. The values by axis within one grain include tunnelling.", "Tunnelling isn't calculated again for the mean values without four-phonon scattering and with one isotope of each element, but is held at 0.08 W/(m K).", "By the fitted force constants, the lowest optical mode at Γ is 28 cm⁻¹, with 50% of its kinetic energy on Se (26% on Se3 and 22% on Se2) and 48% on Bi; and the lowest mode of the waves that double the cell, at the zone-boundary point q = (1, 0, 0), is 14 cm⁻¹, moving the atoms mostly along c, with 52% of its kinetic energy on Se (19% on Se3 and 17% on Se2), 30% on Bi and 15% on Ga. Under 40 cm⁻¹ the fit can be off by tens of cm⁻¹, and can hide a weak instability. A mode can be low because its atoms are heavy, so these shares needn't show which atom is held most loosely.", "A separate calculation of its harmonic spectrum, by frozen waves, found no imaginary mode at its own wavevectors.", "The remaining notes are on the crystal's structure and ground state.", "The ground state's band edges weren't searched for again with spin–orbit coupling, so its gap with that may be too wide."]}, "run_times": {"this_property": ["Drawing of randomly displaced supercells: 2 s on 4 vCPUs (AMD EPYC).", "r²SCAN+rVV10 single point, 74 runs: from 11 s (60 atoms, 4 k-points) to 99 s (100 atoms, 2 k-points) on 16 vCPUs, summing to 52 min.", "r²SCAN DFPT permittivity and Born charges with their ground state (20 atoms, 32 k-points, further k-points of its own for the field's response): 76 s on 16 vCPUs (Intel Xeon).", "phono3py and FourPhonon, phonon Boltzmann transport with three-phonon scattering and randomly sampled four-phonon processes, after a fit of force constants to given forces (20 atoms, 350 three-phonon q-points): 5.4 min on 16 vCPUs (AMD EPYC).", "Together these used 16 vCPU-hours."]}}